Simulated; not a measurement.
{"formula": "CsCN7", "space_group": "P2_12_12_1", "property": "lattice thermal conductivity", "of": {"temperature_K": 600}, "method": {"name": "the phonons' Boltzmann equation by relaxation times, with three-phonon and isotope scattering, and wave-like tunnelling between branches, on forces from r²SCAN", "program": "The DFT code and phono3py 4.13, with our own scripts for the force constants", "known_error": "In our tests near 300 K, some in PBEsol, crystals that were too anharmonic for this method or had imaginary modes came out at 0.3 to 4 times the measured value."}, "notes": ["Wavevectors q are in the reciprocal axes of the conventional cell.", "The remaining notes are on the crystal's structure and ground state.", "The gap in r²SCAN is typically 20 to 30% too narrow, by our tests."], "caution": "Some of these results are doubtful; see the notes after them.", "values": {}, "structure": {"cell": {"a": 4.32, "b": 7.229, "c": 18.715}, "sites": [["Cs", "4a", 0.0808, 0.1415, 0.1723], ["C", "4a", 0.1746, 0.8425, 0.887], ["N", "4a", 0.0409, 0.0413, 0.4761], ["N", "4a", 0.0439, 0.4273, 0.9874], ["N", "4a", 0.0462, 0.0018, 0.8663], ["N", "4a", 0.0767, 0.6974, 0.8495], ["N", "4a", 0.1087, 0.1801, 0.4416], ["N", "4a", 0.1259, 0.2712, 0.6968], ["N", "4a", 0.1442, 0.4505, 0.6868]], "relaxed_in": "r²SCAN", "starting_structure": "a measured one from the Crystallography Open Database"}, "ground_state": {"method": "r²SCAN", "program": "dft", "energy_above_hull_meV_per_atom": 363, "magnetic_order": "none"}, "notes_on_the_results": {"notes": ["The conductivity isn't settled, since the fitted force constants give imaginary phonons, among them a long sound wave of 2i cm⁻¹ at q = (0, 0, 1/12) (in the Brillouin zone of P2_12_12_1), with 54% of its kinetic energy on Cs and 41% on N, which may be the fit's error or a real instability.", "With the imaginary modes simply left out, phono3py gives 0.35 W/(m K) at 600 K, as a mean over directions, with principal values from 0.30 to 0.46. That is by relaxation times and tunnelling, and without four-phonon scattering. It may be far off, and counts as no value. In our test in DFT, five real crystals with modes of up to 110i cm⁻¹ came out at 0.3 to 1.9 times their measured conductivities.", "In its harmonic spectrum, by frozen waves, a mode at Γ or on the zone's boundary is too soft, beside the calculation's noise, to be sure of its frequency or that it's real."]}, "run_times": {"this_property": ["Drawing of randomly displaced supercells: 5 s on 4 vCPUs (Intel Xeon).", "r²SCAN single point, 74 runs: from 7 s (108 atoms, 3 k-points) to 43 s (180 atoms, 3 k-points) on 16 vCPUs, summing to 19 min.", "r²SCAN DFPT permittivity and Born charges with their ground state (36 atoms, 16 k-points, further k-points of its own for the field's response): 25 s on 16 vCPUs (AMD EPYC).", "phono3py, harmonic phonons, after a fit of force constants to given forces (36 atoms, 135 q-points): 8.0 min on 16 vCPUs (AMD EPYC).", "phono3py, phonon Boltzmann transport by relaxation times with three-phonon scattering, after a fit of force constants to given forces (36 atoms, 135 q-points): 9.7 min on 16 vCPUs (AMD EPYC).", "Together these used 9.8 vCPU-hours."]}}